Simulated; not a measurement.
{"formula": "CaCe2PN5", "space_group": "I4/mcm", "property": "spin–orbit splittings at the band edges", "method": {"name": "r²SCAN with spin–orbit coupling", "program": "dft", "known_error": "In our tests on 11 semiconductors with no atom heavier than tellurium, r²SCAN's split-off energies were typically 5% under the measured ones (in Carrier and Wei, arXiv:cond-mat/0403409), while its gaps are usually too narrow, and its spin splittings have had only one test against measurement (Sakano et al., arXiv:1205.3005)."}, "notes": ["The bands, and so the gap, were made self-consistent with spin–orbit coupling, with no atom moved.", "The crystal has an inversion, which with time reversal keeps every level twofold, so no band's spins are split.", "Coordinates of k are in the reciprocal axes of the conventional cell."], "structure": {"cell": {"a": 6.657, "c": 10.567}, "sites": [["Ca", "4a", 0, 0, 0.25], ["Ce", "8h", 0.1864, 0.6864, 0], ["P", "4b", 0, 0.5, 0.25], ["N", "4c", 0, 0, 0], ["N", "16l", 0.1342, 0.6342, 0.3501]], "relaxed_in": "r²SCAN", "starting_structure": "a calculated one from the Alexandria database"}, "values": {"r²SCAN_gap_without_the_coupling_eV": 0.62, "r²SCAN_gap_with_the_coupling_eV": 0.58, "valence_top_at": "zone-boundary point k = (0, 0, 1)", "conduction_bottom_at": "Γ", "valence_spin_splitting_meV": 0, "valence_spin_splitting_coefficient_α_eV_Å": 0, "conduction_spin_splitting_meV": 0, "conduction_spin_splitting_coefficient_α_eV_Å": 0}, "ground_state": {"method": "r²SCAN", "program": "dft", "energy_above_hull_meV_per_atom": 25, "magnetic_order": "none"}, "notes_on_the_results": {"notes": ["Without the coupling, neither edge is a threefold level that lies clear of the other bands, so no split-off energy is given.", "The remaining notes are on the crystal's structure and ground state.", "At its size, the gap in r²SCAN is typically 20 to 40% too narrow, by our tests, and can be under half the real one."]}, "run_times": {"this_property": ["r²SCAN+SOC single point with band energies (18 atoms, 75 k-points, with a search for the band edges over many further k-points): 21 s on 16 vCPUs (AMD EPYC)."]}}